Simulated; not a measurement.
{"formula": "TiIrTe4", "space_group": "P2/m", "property": "Mössbauer parameters", "of": {"nucleus": "193Ir"}, "method": {"name": "r²SCAN+rVV10", "program": "dft", "known_error": "These runs use's own PAW data, which differ from the ground state's."}, "notes": ["Spin–orbit coupling is left out, which can move the gradients at and beside Ir and Te. In our tests it moved some heavy elements' by next to nothing, and Bi's in Bi₂Se₃ by over half."], "structure": {"cell": {"a": 6.243, "b": 3.827, "c": 6.732, "beta": 92.06}, "sites": [["Ti", "1a", 0, 0, 0], ["Ir", "1e", 0.5, 0.5, 0], ["Te", "2m", 0.3424, 0, 0.7587], ["Te", "2n", 0.1748, 0.5, 0.2544]], "relaxed_in": "r²SCAN+rVV10", "starting_structure": "a calculated one from the Alexandria database"}, "values": {"sites": {"Ir": {"isomer_shift_mm_per_s": -0.9, "quadrupole_splitting_mm_per_s": 2.03, "Vzz_1e21_V_per_m2": 13.2, "asymmetry": 0.01, "Vzz_axis": "along a"}}}, "ground_state": {"method": "r²SCAN+rVV10", "program": "dft", "energy_above_hull_meV_per_atom": 98, "magnetic_order": "none"}, "notes_on_the_results": {"notes": ["The parameters are for atoms at rest. Velocities are for the γ ray of 73 keV. The splitting has the sign of eQVzz, for the ground level's tabulated quadrupole moment Q of +751 mb (Stone, IAEA, INDC(NDS)-0833, 2021).", "By Löwdin's projections in the DFT code, Ir's d orbitals hold 8.10 electrons, and dxy + dx²−y² − (dxz + dyz)/2 − dz² is +0.01, with z along the axis of Vzz. These counts move charge from anions to cations, so they compare only between sites with like neighbours, and to about 0.03 electron. A positive imbalance makes Vzz more positive, but uneven p orbitals, which aren't counted, often outweigh it.", "The isomer shift is against Ir metal, from the density at the nucleus by a straight line that is fitted to the measured shifts of 7 sites. So few sites make the known error itself unsure, and five of them are complex ions, which we calculated in salts of our own choice."]}, "run_times": {"this_property": ["r²SCAN+rVV10 single point with electric field gradients (6 atoms, 2,340 k-points): 21 s on 16 vCPUs (Intel Xeon).", "r²SCAN+rVV10 single point with electric field gradients on a coarser k-mesh as a check (6 atoms, 1,176 k-points): 43 s on 4 vCPUs (Intel Xeon).", "r²SCAN+rVV10 single point (6 atoms, 540 k-points): 16 s on 16 vCPUs (AMD EPYC).", "Together these used 13 vCPU-minutes."]}}